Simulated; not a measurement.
{"formula": "C28H20Fe2N4O20Sr", "space_group": "P-1", "property": "magnetocrystalline anisotropy and orbital moments", "method": {"name": "r²SCAN with spin–orbit coupling, in the projected form, by second variation", "program": "dft", "known_error": "On insulators with first-row d³ or high-spin d⁵ ions in our tests, it missed the measured anisotropy by up to 0.35 meV per magnetic atom. On eight of those in the DFT code, second variation missed by up to 0.13 meV, which was half of that crystal's measured value, and gave the wrong sign for one with a tiny anisotropy. r²SCAN has no unique form for spins that can tilt. On 60 random magnets with small cells, in the DFT code but with older PAW data and coarser k-meshes, the spin–orbit part in its multicollinear form, which we trust less, differed from the projected form's by a median of 21%, and had the other sign for 6. In the projected form, second variation came within 10% of self-consistent runs for 56 of the 58 of those that had both."}, "notes": ["The anisotropy is for 0 K, and includes the dipolar energy. We haven't tested the orbital moments against measurements.", "An element's sites are numbered as they come in the structure.", "The remaining notes are on the crystal's structure and ground state.", "Without a U, the gap in r²SCAN+rVV10 of a compound with moments on an open d shell can be several times too narrow.", "r²SCAN+rVV10 can choose the wrong magnetic order, or give one to a crystal that really has none."], "caution": "Some of these results are doubtful; see the notes after them.", "values": {"anisotropy_constant_MJ_per_m3": 0.021, "anisotropy_energy_meV_per_magnetic_atom": 0.051, "easy_axis": "[1 −0.42 −0.61]", "hard_axis": "[1 0.81 0.52]", "direction_is_clear_of_the_known_error": false, "orbital_moments_μB": {"spins along [1 −0.42 −0.61]": {"Fe": 0.016}, "spins along [−0.14 1 −0.73]": {"Fe": 0.016}}}, "structure": {"cell": {"a": 8.012, "b": 9.541, "c": 11.623, "alpha": 104.52, "beta": 98.14, "gamma": 112.2}, "sites": [["Sr", "1a", 0, 0, 0], ["Fe", "2i", 0.464, 0.771, 0.2284], ["C", "2i", 0.1145, 0.4184, 0.8061], ["C", "2i", 0.1994, 0.3191, 0.7668], ["C", "2i", 0.2242, 0.5765, 0.8792], ["C", "2i", 0.2668, 0.9913, 0.2718], ["C", "2i", 0.2781, 0.0188, 0.5389], ["C", "2i", 0.3012, 0.4324, 0.1012], ["C", "2i", 0.2961, 0.6308, 0.5469], ["C", "2i", 0.3053, 0.6243, 0.4273], ["C", "2i", 0.4215, 0.1241, 0.3788], ["C", "2i", 0.4186, 0.6339, 0.9081], ["C", "2i", 0.4237, 0.1382, 0.5008], ["C", "2i", 0.4322, 0.7585, 0.6445], ["C", "2i", 0.4587, 0.1931, 0.0183], ["C", "2i", 0.4936, 0.5271, 0.8666], ["O", "2i", 0.079, 0.2524, 0.4004], ["O", "2i", 0.1362, 0.8558, 0.8403], ["O", "2i", 0.1343, 0.017, 0.2296], ["O", "2i", 0.1437, 0.9038, 0.4608], ["O", "2i", 0.1848, 0.2964, 0.0363], ["O", "2i", 0.2618, 0.5507, 0.1439], ["O", "2i", 0.2843, 0.8633, 0.2269], ["O", "2i", 0.3073, 0.0467, 0.6558], ["O", "2i", 0.3722, 0.1017, 0.0697], ["O", "2i", 0.4534, 0.1481, 0.9038], ["N", "2i", 0.3844, 0.373, 0.7983], ["N", "2i", 0.441, 0.7392, 0.405], ["H", "2i", 0.036, 0.6305, 0.2166], ["H", "2i", 0.0019, 0.2002, 0.4491], ["H", "2i", 0.0736, 0.8115, 0.752], ["H", "2i", 0.1117, 0.1708, 0.3537], ["H", "2i", 0.1184, 0.1939, 0.712], ["H", "2i", 0.1611, 0.6557, 0.9126], ["H", "2i", 0.1837, 0.5353, 0.5616], ["H", "2i", 0.2024, 0.526, 0.3483], ["H", "2i", 0.2565, 0.9414, 0.8484], ["H", "2i", 0.4291, 0.7695, 0.7389]], "relaxed_in": "r²SCAN+rVV10", "starting_structure": "a measured one from the Crystallography Open Database"}, "ground_state": {"method": "r²SCAN+rVV10", "program": "dft", "energy_above_hull_meV_per_atom": 186, "magnetic_order": "antiferromagnetic"}, "notes_on_the_results": {"notes": ["In the calculated order, spins are opposed in all of the Fe–Fe pairs at 6.52 Å and in all at 6.68 Å. The real crystal's pattern can be another.", "Spin–orbit coupling is added to the collinear state by second variation. In r²SCAN the spin moments within atomic spheres are Fe ±3.89, O6 ±0.08, O7 ±0.08, O8 ±0.09, O10 ±0.07, N1 ±0.05, N2 ±0.05 μB. Without spin–orbit coupling, and on a rough k-mesh, the gap is about 1.8 eV.", "The easiest direction comes out as [1 −0.42 −0.61]. Spins along [−0.14 1 −0.73] cost 0.051 meV per magnetic atom more, and along [1 0.81 0.52], the hardest, 0.103. The barrier between the first two is K = 0.0213 MJ/m³. In our tests on insulators semilocal functionals have missed by as much as this K, so which direction is easiest is in some doubt.", "In meV per magnetic atom, the energy along [−0.14 1 −0.73] less that along [1 −0.42 −0.61] is made of +0.053 from spin–orbit coupling in second variation and −0.002 from the dipolar fields between the atoms (without a sample's shape). Half the change in each element's spin–orbit energy is Sr +0.000, Fe +0.052, C +0.000, O +0.001, N +0.000, H +0.000. That splits what two elements cause together equally between them, and would add up to the first part if second order were exact.", "Orbital moments are means over a site's atoms, projected on orthogonalised (Löwdin) atomic orbitals, in second variation, and positive where parallel to the atom's spin.", "The dipolar part is summed over the spin density of the run without spin–orbit coupling. It leaves out each atom's field on itself, taking an atom to be all the points that lie nearest to it.", "In its projected form, r²SCAN sees the spin density only along the direction that is being tested, so a tilt of the spins away from that direction has no exchange field.", "The finest k-mesh has 144 points, with a smearing of 0.05 eV. The directions are compared by their free energies at that smearing. The PAW data and the cutoff, of 594 eV, are the defaults of the DFT code."]}, "run_times": {"this_property": ["r²SCAN single point (75 atoms, 18 k-points, spin-polarised): 80 s on 8 vCPUs (Intel Xeon).", "NumPy and SciPy, dipolar sum over the spin density: 2.0 min on 8 vCPUs (Intel Xeon).", "r²SCAN single point with force-theorem magnetic anisotropy, continued from the converged state, 2 runs (75 atoms, 18 k-points, spin-polarised): 7.9 min and 19 min (144-point k-mesh for the non-self-consistent bands) on 8 vCPUs (Intel Xeon).", "Together these used 4.1 vCPU-hours."]}}